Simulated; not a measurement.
{"formula": "Ca3BiN", "space_group": "Pm-3m", "property": "point defect", "of": {"defect": "interstitial H"}, "method": {"name": "HSE06 supercell at one k-point, with the atoms held where r²SCAN left them after a search in PBEsol, and corrected for its size", "program": "VASP 6.6.1, with our DFT code for the band gap and the permittivities, and pydefect 0.10.1 for the correction", "known_error": "Hydrogen's levels were 0.09 eV from measured ones on average in eight semiconductors."}, "notes": ["Charges from +1 to −1 were calculated, in a supercell of 50 atoms whose images lie 10.9 Å apart. There, at one mean-value k-point, away from Γ, VASP relaxed twelve defect structures with PBEsol, and then, with r²SCAN, the best at each charge that the defect held. A relaxation stops, often at its first step in the second functional, once it is predicted to gain under 4 meV more in the first or 8 meV in the second, and that gain is counted. One that runs out of steps may have up to 50 meV left. The size correction (after Kumagai and Oba) uses a static permittivity of 24.", "Only its likeliest places were calculated, so a lower one may have been missed. Only the nearest neighbours are listed, so longer bonds may be left out.", "A shallow level's depth isn't the hybrid's own, since the model takes its mass and permittivity from the study in r²SCAN.", "The remaining notes are on the crystal's structure and ground state.", "The ground state's two gaps alone don't show whether spin–orbit coupling has inverted the bands.", "Without spin–orbit coupling, the gap in r²SCAN of a compound of Pb, Bi or Po can be far wider than the real one, as it is in PbTe and Bi₂Te₃.", "With spin–orbit coupling a gap in r²SCAN is usually too narrow, unless the bands are inverted, so it needn't be nearer the real one than the gap without."], "values": {"host_band_gap_eV": 1.05, "stable_charges": [1, 0], "transition_levels": [{"charges": "+1/0", "above_valence_band_eV": 1.05, "below_conduction_band_eV": 0.0, "kind": "shallow donor"}]}, "structure": {"cell": {"a": 4.885}, "sites": [["Ca", "3c", 0, 0.5, 0.5], ["Bi", "1a", 0, 0, 0], ["N", "1b", 0.5, 0.5, 0.5]], "relaxed_in": "r²SCAN", "starting_structure": "a measured one from the Crystallography Open Database"}, "ground_state": {"method": "r²SCAN", "program": "our DFT code", "energy_above_hull_meV_per_atom": 0, "magnetic_order": "none"}, "notes_on_the_results": {"notes": ["VASP then ran HSE06 on three of the defect's structures and on the perfect cell, with the atoms held. Those are the states that were stable in r²SCAN or might become so, and the hybrid hasn't tested any other charge. The valence-band top is the perfect cell's highest level, moved by r²SCAN's step from its k-point to the true top, and the gap of 1.1 eV is HSE06's by our DFT code. These values leave out spin–orbit coupling, which narrows the ground state's gap by 0.34 eV.", "As the Fermi level rises through the gap, the defect's charge goes from +1 to 0. (+1/0) is shallow: no deeper state of its electron was found, and a hydrogen-like model with a calculated band mass of 0.32 free-electron masses binds it by under 0.01 eV. No negative state was found to be stable in the gap (though the crossing (+1/−1) lies only 0.07 eV inside the conduction band).", "Counting from the valence-band top, the study from r²SCAN's energies, in the same gap, has (+1/−1) at 1.00 eV.", "At a charge of +1, it has 1 N at 1.05 Å."]}, "run_times": {"this_property": ["Our DFT code, HSE06 single point (5 atoms, 128 k-points): 8 s on 16 vCPUs (AMD EPYC).", "Our DFT code, r²SCAN single point with band energies (5 atoms, 256 k-points, bands at 4 k-points): 8 s on 4 vCPUs (Intel Xeon).", "Our DFT code, r²SCAN DFPT Γ-point phonons, permittivity and Born charges with their ground state (5 atoms, 500 k-points, 2,916-point k-mesh for the density and further k-points of its own for the field's response): 59 s on 4 vCPUs (AMD EPYC 9R45).", "pydefect, finite-size charge corrections, 14 runs: 2 s each on 4 vCPUs, summing to 28 s.", "Its runs, timed or not, include those on the perfect crystal, and the semilocal search for the defect's structures."]}}